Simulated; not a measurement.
{"formula": "WPd6Cu", "space_group": "P4/mmm", "property": "optical response and colour of a metal", "method": {"name": "r²SCAN", "program": "dft", "known_error": "In our tests on 21 metals, its reflectance near 633 nm missed the measured one by 4 percentage points in the median, but by 19 to 28 in copper, TiN and AuAl₂, and in an earlier test by 38 in VN."}, "notes": ["The spectrum is that of independent particles, without local fields or spin–orbit coupling. The free electrons' damping isn't calculated, but taken as 0.1 eV. The transitions between bands are smeared by 0.1 eV, and their lifetimes, which would smooth peaks and dips, are left out.", "A reflectance is a flat surface's at normal incidence, and the colour is that of its mirror reflection in daylight. They and ε are means over polarisations. The film is free-standing and has that mean ε, and the sunlight is AM1.5G. The sphere is far smaller than the wavelength, and a value for a range is a mean over photon energy.", "The lowest plasmon is taken as the first energy at which ε₁ rises through zero with an ε₂ under 2, or under 5 if that zero is sharp. The strongest peak of energy loss can lie far higher. Over 8 eV ε₁ often grazes zero, so the plasmon can be many eV wide, and another zero could have counted. Its energy hasn't been tested against measurement."], "caution": "The crystal's structure or ground state is in some doubt; see the notes after the results.", "values": {"unscreened_plasma_energy_of_free_electrons_eV": 3.2, "least_unscreened_plasma_energy_over_polarisations_eV": 1.98, "polarisation_of_plasmon_and_onset": "across c", "lowest_plasmon_eV": 22.58, "interband_onset_eV": null, "reflectance_percent": {"450 nm": 64, "550 nm": 67, "633 nm": 69, "650 nm": 69}, "permittivity_at_633_nm": {"ε1": -10, "ε2": 43}, "interband_ε2": {"0.5 eV": 41, "0.75 eV": 50, "1 eV": 58, "1.25 eV": 53, "1.5 eV": 49, "2 eV": 41, "3 eV": 19, "5 eV": 6.4}, "plasmonic_quality_−ε1/ε2_at_633_nm": 0.24, "colour_CIELAB": {"L*": 85, "a*": 2, "b*": 2, "C*": 3}, "sunlight_absorbed_by_an_opaque_piece_percent": 34, "daylight_through_a_10_nm_film_percent": 12, "width_of_hyperbolic_range_eV": 0.0, "absorption_of_a_small_sphere_in_water_um2_per_um3": {"400 to 700 nm": 9.2, "700 to 1350 nm": 2.4}, "mean_interband_ε2_from_800_to_2500_nm": 52}, "structure": {"cell": {"a": 3.891, "c": 7.674}, "sites": [["W", "1a", 0, 0, 0], ["Pd", "1c", 0.5, 0.5, 0], ["Pd", "1d", 0.5, 0.5, 0.5], ["Pd", "4i", 0, 0.5, 0.2453], ["Cu", "1b", 0, 0, 0.5]], "relaxed_in": "r²SCAN", "starting_structure": "a calculated one from the Alexandria database"}, "ground_state": {"method": "r²SCAN", "program": "dft", "energy_above_hull_meV_per_atom": 18, "magnetic_order": "none"}, "notes_on_the_results": {"notes": ["The free electrons' plasma energy is 3.20 eV (3.7 across c and 2.0 along c). The plasmon is given for light polarised across c, where the crystal conducts best. That polarisation's ε₁ first rises through zero at 0.42 eV, but with an ε₂ of 47 that is too damped to count as a plasmon. The lowest zero that is sharp, or has little loss, is the plasmon at 22.58 eV.", "Up to 8 eV, the mean ε₂ of the transitions between bands has local peaks of 58 at 1.0 eV and 58 at 1.7 eV. For light polarised across c, the ε₂ of the transitions between bands is already over 1 at 0.3 eV, the lowest energy that is looked at, so no onset is given. A clear window, in which it stays under 1 just above the plasmon, is looked for only where the plasmon lies under 5 eV.", "At 633 nm, depending on the polarisation, it reflects 68% across c and 71% along c, a contrast of 2 points by the unrounded values.", "The absorption of a small sphere of it in water has no strong, clear peak between 0.5 and 5 eV, but rises to 83 μm² per μm³ by 5 eV. The sphere's plasmon needs ε₁ near −3.5 and a small ε₂.", "From 1.66 eV to 1.78 eV, ε₁ is negative for one polarisation and positive for another, and that is the widest of several such stretches. But to count as hyperbolic it has to be larger in size than ε₂ in both, and no such range is 0.05 eV wide. Within that stretch it comes nearest at 1.74 eV, where ε is −5.2 + 49i across c and 7.4 + 70i along c.", "The remaining notes are on the crystal's structure and ground state.", "Another structure of this formula, one built by analogy with a form of TiPd₆Cu, in space group P4/mmm too but with its atoms arranged differently, lies 17 meV per atom below the crystal."]}, "run_times": {"this_property": ["r²SCAN single point with independent-particle optics (8 atoms, 512 k-points, 143 bands, k·p interpolation between the k-points): 2.2 min on 4 vCPUs (AMD EPYC)."]}}